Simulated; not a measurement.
{"material": "monolayer BiOBr on Co(10-10)", "family": "contacts to monolayer semiconductors", "design": {"channel": "BiOBr", "contact": "Co", "face": "(10-10)"}, "system": "monolayer BiOBr on Co(10-10)", "channel": "BiOBr", "contact": "Co", "contact_structure": "hcp", "contact_face": "(10-10)", "method": "One unstrained sheet on a slab of the contact, relaxed in r²SCAN+rVV10 by our DFT code, with 0.1 eV of Gaussian smearing, from a structure that the learned potential PET-MAD had chosen and relaxed. The Fermi level and the electrostatic potential are from r²SCAN+rVV10 single points in our DFT code. The work of separation is from r²SCAN+rVV10 single points on the whole and its two parts, in our DFT code. The free sheet's HSE06 band edges, from our DFT code, with spin–orbit shifts from HSE06 runs with and without the coupling in our DFT code, are placed by the electrostatic potential at the sheet's innermost atoms. The values are the cells' weighted mean. The check against measurements used spin–orbit shifts from r²SCAN+rVV10 in VASP, and wasn't repeated with the shifts that are used here.", "check_against_measurements": {"summary": "Against published spectra of 18 monolayers on clean conductors (such as those of Bruix et al.), hole barriers were 0.20 eV off (root mean square, and 0.64 at worst), and the change from one channel to another 0.13 eV off, while three monolayer transistors' electron barriers (Xing et al. and Liu et al.) were 0.16 to 0.63 eV under the calculated ones. The change from one contact to another is much less sure: in those spectra it was 0.23 eV off, no better than predicting no change (0.20), and in devices, mostly of thicker flakes that were calculated as one sheet, it was 0.34 eV off against 0.42, a gain that rests on one laboratory's series, with only 5 of 14 large calculated changes measured at half their size or more. One more measured contact gave no result, as its relaxation didn't settle. A later comparison, with one spectrum each of MoSSe, WSSe, PtTe₂, phosphorene, arsenene and PbI₂ (such as that of Sakano et al.), was worse: their hole barriers were 0.38 eV off (0.73 for phosphorene), and a change of channel 0.41 eV, against 0.73 for predicting none. Beyond those, only the dichalcogenides of Mo and W, PtSe₂, InSe and GaSe were compared. The other properties, the metallic compounds and most of the other contacts weren't.", "properties": {"electron barrier": {"bar": "missed, with an error of 0.23 eV in a change of contact in spectra, against 0.20 for predicting no change, though it met the bar in devices and, over all the spectra, for a change of channel", "least_change_taken_as_resolved": "0.45 eV"}, "hole barrier": {"bar": "missed, with an error of 0.23 eV in a change of contact in spectra, against 0.20 for predicting no change, though it met the bar in devices and, over all the spectra, for a change of channel", "least_change_taken_as_resolved": "0.45 eV"}}, "failed": {"a barrier's change between two contacts, against spectra": "an error in a change of 0.23 eV, against a bar of 0.40 and 0.20 for predicting no change, though it beat that against devices"}}, "limits": "This is an ideal, clean and static contact to an undoped sheet, unlike a metal that is evaporated straight onto one. The free sheet's edges are moved rigidly, which leaves out the contact's screening of the gap and the mixing of their states. Barriers read from transistors can be far lower. Only pure Fe, Co and Ni have spin, and no charge density wave is looked for, though a contact's free top layer can relax into one. The sheet can shift one thin slab's work function by up to about 0.3 eV.", "caution": "Some of these results are doubtful; see the notes after them.", "definitions": "The electron barrier is the sheet's conduction edge less the Fermi level, and the hole barrier the Fermi level less its valence edge. The spacing is between the two facing planes of atoms. The work of separation parts the two without letting either relax.", "free_sheet": {"structure": "matlockite type", "lattice_A": [3.898, 3.898], "ionisation_energy_eV": 7.879, "electron_affinity_eV": 4.886}, "values": {"electron_barrier_eV": -0.67, "hole_barrier_eV": 3.663, "work_function_of_slab_underside_eV": 4.874, "vacuum_level_change_on_adding_sheet_eV": -0.629, "rigid_work_of_separation_J_per_m2": 0.609, "spacing_between_outer_planes_A": 2.506}, "cells": [{"contact_thickness": "8 planes", "contact_strains": [-0.011, -0.0261], "area_A2": 75.99, "weight": 0.5, "values": {"electron_barrier_eV": -0.672, "hole_barrier_eV": 3.665, "work_function_of_slab_underside_eV": 4.89, "vacuum_level_change_on_adding_sheet_eV": -0.653, "rigid_work_of_separation_J_per_m2": 0.616, "spacing_between_outer_planes_A": 2.505}, "largest_force_eV_per_A": 0.039, "structure_from_learned_potential": {"cell_A": [[3.898, 0.0, 0.0], [0.0, 19.492, 0.0], [0.0, 0.0, 28.861]], "symbols": ["Bi", "Br", "Bi", "O", "O", "Br", "Bi", "Br", "Bi", "O", "O", "Br", "Bi", "Br", "Bi", "O", "O", "Br", "Bi", "Br", "Bi", "O", "O", "Br", "Bi", "Br", "Bi", "O", "O", "Br", "Co", "Co", "Co", "Co", "Co", "Co", "Co", "Co", "Co", "Co", "Co", "Co", "Co", "Co", "Co", "Co", "Co", "Co", "Co", "Co", "Co", "Co", "Co", "Co", "Co", "Co", "Co", "Co", "Co", "Co", "Co", "Co", "Co", "Co", "Co", "Co", "Co", "Co", "Co", "Co", "Co", "Co", "Co", "Co", "Co", "Co", "Co", "Co", "Co", "Co", "Co", "Co", "Co", "Co", "Co", "Co", "Co", "Co", "Co", "Co", "Co", "Co", "Co", "Co"], "positions_A": [[-0.004, 8.215, 20.192], [1.95, 10.155, 21.828], [1.945, 10.207, 17.738], [-0.003, 10.188, 18.957], [1.946, 8.235, 18.915], [-0.002, 8.328, 15.951], [-0.002, 12.125, 20.269], [1.951, 14.073, 21.861], [1.945, 14.07, 17.763], [-0.002, 14.077, 18.982], [1.947, 12.132, 18.984], [-0.004, 12.151, 16.116], [-0.004, 16.028, 20.255], [1.949, 18.004, 21.823], [1.945, 17.941, 17.723], [-0.003, 17.951, 18.946], [1.947, 16.014, 18.978], [-0.001, 15.961, 15.945], [-0.004, 19.926, 20.195], [1.946, 21.878, 21.761], [1.943, 21.856, 17.672], [-0.005, 21.865, 18.884], [1.946, 19.909, 18.906], [-0.004, 19.829, 16.084], [-0.005, 23.838, 20.147], [1.944, 25.742, 21.773], [1.944, 25.794, 17.639], [-0.003, 25.789, 18.879], [1.945, 23.832, 18.862], [-0.005, 23.874, 16.061], [0.002, 0.013, 13.766], [0.001, 2.436, 13.691], [0.002, 4.862, 13.766], [0.001, 7.308, 13.746], [0.001, 9.738, 13.727], [0.002, 12.182, 13.777], [0.0, 14.629, 13.735], [0.002, 17.058, 13.748], [1.952, 18.277, 13.147], [1.951, 1.226, 13.135], [1.951, 3.647, 13.132], [1.952, 6.088, 13.167], [1.951, 8.526, 13.116], [1.951, 10.96, 13.146], [1.951, 13.403, 13.145], [1.951, 15.84, 13.115], [0.0, 18.274, 11.74], [0.0, 1.218, 11.74], [0.0, 3.655, 11.74], [0.0, 6.091, 11.74], [0.0, 8.528, 11.74], [0.0, 10.964, 11.74], [0.0, 13.401, 11.74], [0.0, 15.838, 11.74], [1.949, 17.056, 11.06], [1.949, 0.0, 11.06], [1.949, 2.436, 11.06], [1.949, 4.873, 11.06], [1.949, 7.31, 11.06], [1.949, 9.746, 11.06], [1.949, 12.183, 11.06], [1.949, 14.619, 11.06], [0.0, 17.056, 9.64], [0.0, 0.0, 9.64], [0.0, 2.436, 9.64], [0.0, 4.873, 9.64], [0.0, 7.31, 9.64], [0.0, 9.746, 9.64], [0.0, 12.183, 9.64], [0.0, 14.619, 9.64], [1.949, 15.838, 8.996], [1.949, 18.274, 8.996], [1.949, 1.218, 8.996], [1.949, 3.655, 8.996], [1.949, 6.091, 8.996], [1.949, 8.528, 8.996], [1.949, 10.964, 8.996], [1.949, 13.401, 8.996], [0.0, 15.838, 7.541], [0.0, 18.274, 7.541], [0.0, 1.218, 7.541], [0.0, 3.655, 7.541], [0.0, 6.091, 7.541], [0.0, 8.528, 7.541], [0.0, 10.964, 7.541], [0.0, 13.401, 7.541], [1.949, 14.619, 7.0], [1.949, 17.056, 7.0], [1.949, 0.0, 7.0], [1.949, 2.436, 7.0], [1.949, 4.873, 7.0], [1.949, 7.31, 7.0], [1.949, 9.746, 7.0], [1.949, 12.183, 7.0]]}, "structure_after_dft": {"cell_A": [[3.898, 0.0, 0.0], [0.0, 19.492, 0.0], [0.0, 0.0, 28.861]], "symbols": ["Bi", "Br", "Bi", "O", "O", "Br", "Bi", "Br", "Bi", "O", "O", "Br", "Bi", "Br", "Bi", "O", "O", "Br", "Bi", "Br", "Bi", "O", "O", "Br", "Bi", "Br", "Bi", "O", "O", "Br", "Co", "Co", "Co", "Co", "Co", "Co", "Co", "Co", "Co", "Co", "Co", "Co", "Co", "Co", "Co", "Co", "Co", "Co", "Co", "Co", "Co", "Co", "Co", "Co", "Co", "Co", "Co", "Co", "Co", "Co", "Co", "Co", "Co", "Co", "Co", "Co", "Co", "Co", "Co", "Co", "Co", "Co", "Co", "Co", "Co", "Co", "Co", "Co", "Co", "Co", "Co", "Co", "Co", "Co", "Co", "Co", "Co", "Co", "Co", "Co", "Co", "Co", "Co", "Co"], "positions_A": [[-0.002, 8.189, 20.444], [1.949, 10.146, 22.019], [1.948, 10.138, 17.948], [-0.002, 10.135, 19.172], [1.947, 8.19, 19.18], [-0.002, 8.176, 16.274], [-0.002, 12.086, 20.443], [1.962, 14.021, 22.029], [1.947, 14.042, 17.957], [-0.001, 14.046, 19.181], [1.949, 12.09, 19.171], [-0.001, 12.096, 16.356], [-0.003, 15.987, 20.462], [1.926, 17.934, 22.036], [1.944, 17.933, 17.968], [-0.006, 17.931, 19.195], [1.946, 15.986, 19.196], [-0.003, 15.992, 16.244], [-0.005, 19.885, 20.462], [1.942, 21.839, 22.027], [1.944, 21.828, 17.963], [-0.005, 21.83, 19.186], [1.942, 19.88, 19.192], [-0.005, 19.863, 16.349], [-0.005, 23.788, 20.448], [1.947, 25.731, 22.026], [1.946, 25.731, 17.95], [-0.003, 25.733, 19.182], [1.945, 23.782, 19.182], [-0.004, 23.794, 16.325], [-0.0, 0.002, 13.833], [-0.0, 2.437, 13.748], [-0.0, 4.871, 13.831], [-0.0, 7.313, 13.822], [0.0, 9.743, 13.765], [0.0, 12.183, 13.834], [0.0, 14.625, 13.788], [-0.0, 17.053, 13.814], [1.949, 18.274, 13.081], [1.949, 1.218, 13.076], [1.949, 3.656, 13.072], [1.949, 6.092, 13.085], [1.949, 8.526, 13.066], [1.949, 10.964, 13.08], [1.949, 13.404, 13.081], [1.949, 15.84, 13.063], [0.0, 18.274, 11.681], [0.0, 1.218, 11.681], [0.0, 3.655, 11.681], [0.0, 6.091, 11.681], [0.0, 8.528, 11.681], [0.0, 10.964, 11.681], [0.0, 13.401, 11.681], [0.0, 15.838, 11.681], [1.949, 17.056, 10.926], [1.949, 0.0, 10.926], [1.949, 2.436, 10.926], [1.949, 4.873, 10.926], [1.949, 7.31, 10.926], [1.949, 9.746, 10.926], [1.949, 12.183, 10.926], [1.949, 14.619, 10.926], [0.0, 17.056, 9.5], [0.0, 0.0, 9.5], [0.0, 2.436, 9.5], [0.0, 4.873, 9.5], [0.0, 7.31, 9.5], [0.0, 9.746, 9.5], [0.0, 12.183, 9.5], [0.0, 14.619, 9.5], [1.949, 15.838, 8.744], [1.949, 18.274, 8.744], [1.949, 1.218, 8.744], [1.949, 3.655, 8.744], [1.949, 6.091, 8.744], [1.949, 8.528, 8.744], [1.949, 10.964, 8.744], [1.949, 13.401, 8.744], [0.0, 15.838, 7.317], [0.0, 18.274, 7.317], [0.0, 1.218, 7.317], [0.0, 3.655, 7.317], [0.0, 6.091, 7.317], [0.0, 8.528, 7.317], [0.0, 10.964, 7.317], [0.0, 13.401, 7.317], [1.949, 14.619, 6.638], [1.949, 17.056, 6.638], [1.949, 0.0, 6.638], [1.949, 2.436, 6.638], [1.949, 4.873, 6.638], [1.949, 7.31, 6.638], [1.949, 9.746, 6.638], [1.949, 12.183, 6.638]]}}, {"contact_thickness": "10 planes", "contact_strains": [-0.011, -0.0261], "area_A2": 75.99, "weight": 0.5, "values": {"electron_barrier_eV": -0.667, "hole_barrier_eV": 3.661, "work_function_of_slab_underside_eV": 4.859, "vacuum_level_change_on_adding_sheet_eV": -0.606, "rigid_work_of_separation_J_per_m2": 0.601, "spacing_between_outer_planes_A": 2.507}, "largest_force_eV_per_A": 0.011, "structure_from_learned_potential": {"cell_A": [[3.898, 0.0, 0.0], [0.0, 19.492, 0.0], [0.0, 0.0, 30.933]], "symbols": ["Bi", "Br", "Bi", "O", "O", "Br", "Bi", "Br", "Bi", "O", "O", "Br", "Bi", "Br", "Bi", "O", "O", "Br", "Bi", "Br", "Bi", "O", "O", "Br", "Bi", "Br", "Bi", "O", "O", "Br", "Co", "Co", "Co", "Co", "Co", "Co", "Co", "Co", "Co", "Co", "Co", "Co", "Co", "Co", "Co", "Co", "Co", "Co", "Co", "Co", "Co", "Co", "Co", "Co", "Co", "Co", "Co", "Co", "Co", "Co", "Co", "Co", "Co", "Co", "Co", "Co", "Co", "Co", "Co", "Co", "Co", "Co", "Co", "Co", "Co", "Co", "Co", "Co", "Co", "Co", "Co", "Co", "Co", "Co", "Co", "Co", "Co", "Co", "Co", "Co", "Co", "Co", "Co", "Co", "Co", "Co", "Co", "Co", "Co", "Co", "Co", "Co", "Co", "Co", "Co", "Co", "Co", "Co", "Co", "Co"], "positions_A": [[3.893, 12.686, 22.251], [5.844, 14.642, 23.845], [5.84, 14.646, 19.758], [3.893, 14.643, 20.968], [5.843, 12.68, 20.966], [3.892, 12.613, 18.16], [3.893, 16.599, 22.262], [5.842, 18.503, 23.89], [5.841, 18.57, 19.772], [3.893, 18.564, 21.006], [5.843, 16.604, 20.971], [3.891, 16.672, 18.168], [3.892, 20.486, 22.318], [5.84, 22.43, 23.933], [5.839, 22.455, 19.84], [3.891, 22.443, 21.058], [5.841, 20.5, 21.041], [3.893, 20.572, 18.03], [3.89, 24.391, 22.354], [5.84, 26.343, 23.929], [5.838, 26.319, 19.837], [3.892, 26.33, 21.054], [5.84, 24.386, 21.068], [3.891, 24.381, 18.208], [3.892, 28.296, 22.308], [5.843, 30.261, 23.885], [5.842, 30.207, 19.759], [3.893, 30.215, 20.997], [5.842, 28.275, 21.032], [3.892, 28.202, 18.042], [0.001, -0.002, 15.84], [0.001, 2.428, 15.83], [0.002, 4.874, 15.872], [0.0, 7.318, 15.824], [0.001, 9.748, 15.842], [0.002, 12.195, 15.861], [-0.0, 14.619, 15.787], [0.002, 17.045, 15.864], [1.951, 18.271, 15.246], [1.951, 1.217, 15.202], [1.951, 3.652, 15.233], [1.951, 6.093, 15.233], [1.95, 8.527, 15.203], [1.951, 10.966, 15.251], [1.95, 13.408, 15.22], [1.95, 15.829, 15.222], [0.0, 18.274, 13.841], [0.0, 1.218, 13.841], [0.0, 3.655, 13.841], [0.0, 6.091, 13.841], [0.0, 8.528, 13.841], [0.0, 10.964, 13.841], [0.0, 13.401, 13.841], [0.0, 15.838, 13.841], [1.949, 17.056, 13.152], [1.949, 0.0, 13.152], [1.949, 2.436, 13.152], [1.949, 4.873, 13.152], [1.949, 7.31, 13.152], [1.949, 9.746, 13.152], [1.949, 12.183, 13.152], [1.949, 14.619, 13.152], [0.0, 17.056, 11.733], [0.0, 0.0, 11.733], [0.0, 2.436, 11.733], [0.0, 4.873, 11.733], [0.0, 7.31, 11.733], [0.0, 9.746, 11.733], [0.0, 12.183, 11.733], [0.0, 14.619, 11.733], [1.949, 15.838, 11.067], [1.949, 18.274, 11.067], [1.949, 1.218, 11.067], [1.949, 3.655, 11.067], [1.949, 6.091, 11.067], [1.949, 8.528, 11.067], [1.949, 10.964, 11.067], [1.949, 13.401, 11.067], [0.0, 15.838, 9.643], [0.0, 18.274, 9.643], [0.0, 1.218, 9.643], [0.0, 3.655, 9.643], [0.0, 6.091, 9.643], [0.0, 8.528, 9.643], [0.0, 10.964, 9.643], [0.0, 13.401, 9.643], [1.949, 14.619, 8.991], [1.949, 17.056, 8.991], [1.949, 0.0, 8.991], [1.949, 2.436, 8.991], [1.949, 4.873, 8.991], [1.949, 7.31, 8.991], [1.949, 9.746, 8.991], [1.949, 12.183, 8.991], [0.0, 14.619, 7.547], [0.0, 17.056, 7.547], [0.0, 0.0, 7.547], [0.0, 2.436, 7.547], [0.0, 4.873, 7.547], [0.0, 7.31, 7.547], [0.0, 9.746, 7.547], [0.0, 12.183, 7.547], [1.949, 13.401, 7.0], [1.949, 15.838, 7.0], [1.949, 18.274, 7.0], [1.949, 1.218, 7.0], [1.949, 3.655, 7.0], [1.949, 6.091, 7.0], [1.949, 8.528, 7.0], [1.949, 10.964, 7.0]]}, "structure_after_dft": {"cell_A": [[3.898, 0.0, 0.0], [0.0, 19.492, 0.0], [0.0, 0.0, 30.933]], "symbols": ["Bi", "Br", "Bi", "O", "O", "Br", "Bi", "Br", "Bi", "O", "O", "Br", "Bi", "Br", "Bi", "O", "O", "Br", "Bi", "Br", "Bi", "O", "O", "Br", "Bi", "Br", "Bi", "O", "O", "Br", "Co", "Co", "Co", "Co", "Co", "Co", "Co", "Co", "Co", "Co", "Co", "Co", "Co", "Co", "Co", "Co", "Co", "Co", "Co", "Co", "Co", "Co", "Co", "Co", "Co", "Co", "Co", "Co", "Co", "Co", "Co", "Co", "Co", "Co", "Co", "Co", "Co", "Co", "Co", "Co", "Co", "Co", "Co", "Co", "Co", "Co", "Co", "Co", "Co", "Co", "Co", "Co", "Co", "Co", "Co", "Co", "Co", "Co", "Co", "Co", "Co", "Co", "Co", "Co", "Co", "Co", "Co", "Co", "Co", "Co", "Co", "Co", "Co", "Co", "Co", "Co", "Co", "Co", "Co", "Co"], "positions_A": [[3.893, 12.688, 22.604], [5.842, 14.643, 24.178], [5.842, 14.639, 20.112], [3.893, 14.64, 21.336], [5.842, 12.688, 21.338], [3.894, 12.671, 18.491], [3.893, 16.592, 22.601], [5.841, 18.538, 24.181], [5.842, 18.541, 20.108], [3.893, 18.545, 21.336], [5.842, 16.594, 21.334], [3.894, 16.606, 18.493], [3.893, 20.488, 22.604], [5.844, 22.442, 24.182], [5.843, 22.438, 20.11], [3.894, 22.435, 21.335], [5.842, 20.491, 21.34], [3.894, 20.488, 18.41], [3.894, 24.386, 22.605], [5.844, 26.329, 24.184], [5.843, 26.337, 20.115], [3.894, 26.339, 21.339], [5.843, 24.386, 21.335], [3.894, 24.389, 18.514], [3.894, 28.286, 22.61], [5.842, 30.238, 24.187], [5.843, 30.231, 20.112], [3.893, 30.229, 21.342], [5.843, 28.283, 21.346], [3.894, 28.289, 18.424], [-0.0, 0.002, 15.973], [-0.0, 2.432, 15.936], [-0.0, 4.872, 15.987], [-0.0, 7.313, 15.929], [-0.0, 9.743, 15.976], [-0.0, 12.184, 15.986], [-0.0, 14.619, 15.902], [-0.0, 17.054, 15.986], [1.949, 18.275, 15.241], [1.949, 1.216, 15.224], [1.949, 3.652, 15.239], [1.949, 6.092, 15.239], [1.949, 8.529, 15.225], [1.949, 10.963, 15.243], [1.949, 13.4, 15.234], [1.949, 15.838, 15.234], [0.0, 18.274, 13.843], [0.0, 1.218, 13.843], [0.0, 3.655, 13.843], [0.0, 6.091, 13.843], [0.0, 8.528, 13.843], [0.0, 10.964, 13.843], [0.0, 13.401, 13.843], [0.0, 15.838, 13.843], [1.949, 17.056, 13.076], [1.949, 0.0, 13.076], [1.949, 2.436, 13.076], [1.949, 4.873, 13.076], [1.949, 7.31, 13.076], [1.949, 9.746, 13.076], [1.949, 12.183, 13.076], [1.949, 14.619, 13.076], [0.0, 17.056, 11.66], [0.0, 0.0, 11.66], [0.0, 2.436, 11.66], [0.0, 4.873, 11.66], [0.0, 7.31, 11.66], [0.0, 9.746, 11.66], [0.0, 12.183, 11.66], [0.0, 14.619, 11.66], [1.949, 15.838, 10.909], [1.949, 18.274, 10.909], [1.949, 1.218, 10.909], [1.949, 3.655, 10.909], [1.949, 6.091, 10.909], [1.949, 8.528, 10.909], [1.949, 10.964, 10.909], [1.949, 13.401, 10.909], [0.0, 15.838, 9.484], [0.0, 18.274, 9.484], [0.0, 1.218, 9.484], [0.0, 3.655, 9.484], [0.0, 6.091, 9.484], [0.0, 8.528, 9.484], [0.0, 10.964, 9.484], [0.0, 13.401, 9.484], [1.949, 14.619, 8.724], [1.949, 17.056, 8.724], [1.949, 0.0, 8.724], [1.949, 2.436, 8.724], [1.949, 4.873, 8.724], [1.949, 7.31, 8.724], [1.949, 9.746, 8.724], [1.949, 12.183, 8.724], [0.0, 14.619, 7.304], [0.0, 17.056, 7.304], [0.0, 0.0, 7.304], [0.0, 2.436, 7.304], [0.0, 4.873, 7.304], [0.0, 7.31, 7.304], [0.0, 9.746, 7.304], [0.0, 12.183, 7.304], [1.949, 13.401, 6.627], [1.949, 15.838, 6.627], [1.949, 18.274, 6.627], [1.949, 1.218, 6.627], [1.949, 3.655, 6.627], [1.949, 6.091, 6.627], [1.949, 8.528, 6.627], [1.949, 10.964, 6.627]]}}], "notes_on_the_results": {"notes": ["in the slab's own method the sheet's conduction edge lies at −0.49 eV from the Fermi level, so with 0.1 eV of smearing electrons enter that band and hold the Fermi level there; the electron barrier uses HSE06's edge with its spin–orbit shift, which lies at −0.18 eV from that one", "a negative electron barrier means that there is none, and its size is overstated, by up to 0.18 eV, since in the slab's own method, which has no spin–orbit coupling, that band begins to fill so much later", "some of the sheet's atoms lie about a bond's length from the contact's, so mixed states may lie in its gap"]}, "run_times": ["starting structure from the learned potential PET-MAD, 2 runs (94 to 110 atoms): 89 to 116 s each on 16 vCPUs (AMD EPYC).", "r²SCAN+rVV10 relaxation in our DFT code, 2 runs (94 to 110 atoms): 2,282 to 4,719 s each on 60 vCPUs (AMD EPYC).", "r²SCAN+rVV10 single point in our DFT code, 2 runs (94 to 110 atoms): 1,493 to 3,160 s each on 60 vCPUs (AMD EPYC, Intel Xeon).", "r²SCAN+rVV10 single points on the whole and its two parts in our DFT code, 2 runs (94 to 110 atoms): 948 to 3,532 s each on 60 vCPUs (AMD EPYC, Intel Xeon).", "HSE06 run on the free sheet of BiOBr for its spin–orbit shifts, without the coupling, started from r²SCAN, in our DFT code (6 atoms): 557 s on 16 vCPUs (Intel Xeon).", "HSE06 run on the free sheet of BiOBr for its spin–orbit shifts, with the coupling, started from r²SCAN, in our DFT code (6 atoms): 3,389 s on 16 vCPUs (Intel Xeon)."]}